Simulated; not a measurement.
{"material": "amorphous SiO₂/largely crystalline HfO₂ with an oxide layer of 75% B and 25% Ti", "family": "dipole layers between amorphous silica and largely crystalline hafnia", "design": {"dopant": "B", "codopant": "Ti", "share": 25}, "added_cations_1e14_per_cm2": {"B": 5.44, "Ti": 1.81}, "method": "Learned potentials made this structure. NEP89 quenched the two films, and PET-MAD relaxed them, and then, with every mass set to 25 u, melted the middle of the stack at 5000 K, held it at 3200 K for 4.5 ps, cooled it to 1400 K in 9 ps and then to 100 K, and relaxed it. r²SCAN at 500 eV (PAW, Γ point, dipole correction) then relaxed it for up to 12 steps, towards 0.12 eV/Å. Atoms tagged 0 stayed where the potentials put them, and those tagged 2 moved as one body. The undoped stacks' and crystalline oxides' values were calculated beforehand in the DFT code, with the same PAW files. A threshold shift is the vacuum step of a blank, which is the same stack with a layer of HfO₂, less this stack's.", "check_against_measurements": "This method missed its check: for six elements, differences between mean shifts were 0.32 V off, where 0.25 was allowed and predicting no change gives 0.44. That supports a large change's direction, and not its size. The other quantities are unchecked. No measured shift was compared for B. Measured with Ti alone, in other stacks: about +0.25 V for 1 nm of its oxide (Maeng et al., Applied Physics Letters 96, 082905, 2010).", "limits": "There is no silicon channel, gate metal or fixed charge, and the layer was put at the interface by hand. The potentials have no explicit long-range electrostatics. PET-MAD's energies favour large dipoles more than r²SCAN's do, so it probably exaggerates differences between layers. The slab's free faces can set its gap. The melt's height is fixed by an assumed volume for each oxide, which the added thickness mostly repeats.", "note": "This is one small glass. Its step scatters from glass to glass by 0.6 to 1.2 V, depending on the layer, so only the mean of many is a prediction. A state's shares are as the DFT code divides it among the atoms, and another division would give other shares.", "zero_of_the_shifts": "The blank only adds HfO₂ to HfO₂, which should shift nothing, yet its vacuum step lies 0.26 ± 0.05 V from that of the stack with no layer, for an unknown cause. So the zero of these shifts is unsure by about that much, and those from the blank were mostly more negative than the measured ones. This layer's mean shift is negative from the blank and positive from the stack with no layer, so the calculation doesn't show which way it moves a threshold.", "threshold_shift_of_all_cells_V": {"mean": -0.088, "standard_error": 0.072, "cells": 128, "mean_from_the_stack_with_no_layer": 0.177}, "r2SCAN": {"vacuum_step_hafnia_less_silica_eV": -1.609, "slab_gap_eV": 3.463, "highest_filled_state_shares": {"O": 0.96, "Si": 0.0, "Hf": 0.04, "B": 0.0, "Ti": 0.0}, "lowest_empty_state_shares": {"O": 0.45, "Si": 0.0, "Hf": 0.51, "B": 0.0, "Ti": 0.04}, "threshold_shift_V": 0.017, "largest_force_left_eV_per_angstrom": 0.061, "dopants": {"B": {"effective_coordination_number": 2.97, "oxygen_bond_angstrom": 1.369, "share_of_its_oxygens_on_Si": 0.19, "share_of_its_oxygens_on_Hf": 0.56}, "Ti": {"effective_coordination_number": 4.12, "oxygen_bond_angstrom": 1.85, "share_of_its_oxygens_on_Si": 0.0, "share_of_its_oxygens_on_Hf": 0.78}}, "Si_O_Si_bridges": 45, "oxygens_on_one_Si": 6, "O_O_bonds": 0}, "structure_from_the_learned_potentials": {"cell_angstrom": [10.5, 10.5, 29.0], "elements": "O O O Si O Si O Si O O O Si Si O Si O Si O O Si O O O Si Si O O O Si Si O Si O Si O Si O Si O Si O O Si O Si O O O O Si O O O O O O O O O O Si O Si O Si O O O O O Si O O O O O Hf O Hf Hf Hf Hf O O O O Hf O O Hf O O Hf O O Hf O O Hf O O O Hf O O O O Hf O Hf Hf O O O Hf O Hf O Hf O Hf O O Hf O O O O O O O O O O Hf Hf O Hf O Hf O O Hf O O B O O B B O B O O O O O O B Ti Ti O B O O", "tags": "000101100101110000010110110111000110101010011011010010101100001101010001111121112211212122222212221121112121221222111212111222212112112122122112111111111111111111111", "positions_angstrom": [[5.747, 2.725, 7.762], [1.735, 3.892, 5.793], [0.318, 4.396, 7.939], [6.281, 3.052, 9.256], [6.294, 5.914, 7.622], [4.803, 3.848, 11.69], [1.521, 3.808, 10.139], [0.259, 4.372, 6.312], [9.318, 0.576, 5.531], [8.227, 5.404, 12.249], [5.131, 6.697, 5.526], [9.618, 9.637, 10.739], [0.691, 4.991, 9.393], [1.532, 1.852, 12.002], [8.843, 1.992, 6.192], [10.344, 5.91, 5.909], [7.461, 5.685, 8.724], [9.013, 8.357, 6.171], [1.593, 8.544, 7.895], [6.642, 8.998, 11.139], [6.5, 4.325, 5.571], [5.554, 8.836, 9.96], [7.964, 1.604, 12.709], [5.953, 2.95, 6.173], [1.523, 7.99, 9.402], [6.637, 7.703, 12.162], [3.918, 0.04, 8.758], [9.946, 5.374, 10.378], [9.842, 5.371, 12.01], [4.194, 8.94, 9.127], [9.634, 3.344, 5.702], [9.035, 6.769, 6.373], [1.346, 0.962, 8.564], [1.693, 3.448, 11.716], [5.533, 2.532, 12.33], [6.416, 5.857, 5.992], [0.247, 8.596, 10.182], [2.049, 9.017, 6.413], [6.831, 1.822, 10.183], [10.226, 0.905, 8.594], [7.037, 6.364, 10.103], [4.352, 7.884, 7.865], [3.193, 3.701, 6.521], [1.526, 6.375, 9.301], [6.881, 6.142, 11.708], [0.735, 9.336, 5.555], [2.936, 8.462, 10.06], [5.605, 5.211, 12.132], [9.304, 1.963, 7.76], [6.636, 1.457, 11.777], [8.743, 6.346, 7.946], [9.842, 10.011, 7.868], [4.678, 0.49, 18.545], [4.4, 3.028, 5.608], [8.113, 9.123, 10.455], [3.531, 5.275, 7.002], [5.031, 3.718, 10.072], [3.224, 3.923, 12.095], [7.236, 1.981, 5.856], [2.794, 10.474, 6.52], [9.833, 9.723, 6.268], [7.792, 6.409, 5.418], [8.124, 2.086, 14.255], [7.954, 3.693, 14.298], [3.943, 6.858, 6.628], [9.792, 0.646, 10.13], [7.516, 4.09, 9.041], [9.539, 6.718, 15.06], [2.828, 7.73, 5.815], [3.059, 2.506, 7.643], [2.815, 0.906, 7.873], [6.247, 10.381, 11.909], [0.353, 2.109, 17.653], [2.274, 8.489, 19.976], [0.511, 6.941, 18.333], [1.823, 4.974, 19.483], [0.498, 5.607, 23.152], [0.523, 4.96, 16.782], [6.459, 3.964, 15.587], [9.478, 0.864, 16.969], [2.249, 8.271, 22.047], [7.497, 5.608, 23.152], [0.224, 8.554, 14.159], [9.356, 1.411, 15.063], [7.498, 6.86, 21.568], [7.946, 7.591, 17.494], [9.247, 8.271, 22.05], [5.797, 2.845, 17.459], [7.496, 4.136, 21.764], [5.744, 3.02, 22.054], [0.496, 9.386, 21.764], [9.246, 4.46, 23.579], [7.499, 0.355, 23.158], [7.495, 1.609, 21.576], [3.577, 7.305, 17.765], [0.497, 0.354, 23.158], [5.752, 9.708, 23.579], [2.247, 4.457, 23.582], [4.156, 2.416, 18.966], [2.258, 2.382, 19.781], [7.5, 9.388, 21.761], [5.72, 8.255, 19.808], [7.457, 3.645, 18.809], [6.804, 1.736, 15.209], [5.742, 1.652, 23.53], [3.879, 8.42, 14.665], [2.245, 6.9, 23.52], [0.076, 5.569, 19.964], [5.747, 6.902, 23.522], [3.996, 5.607, 23.15], [6.147, 0.869, 16.919], [3.994, 4.134, 21.762], [9.245, 9.706, 23.582], [9.249, 1.65, 23.53], [9.339, 5.917, 16.84], [9.287, 8.032, 19.956], [7.312, 6.977, 19.435], [2.244, 1.647, 23.533], [0.455, 8.933, 19.107], [5.744, 4.462, 23.576], [2.133, 5.662, 17.662], [5.766, 2.983, 19.94], [1.851, 10.437, 15.644], [2.245, 3.017, 22.057], [0.497, 6.859, 21.567], [3.997, 6.86, 21.567], [2.25, 9.705, 23.577], [3.331, 3.81, 17.472], [9.25, 6.9, 23.524], [8.841, 5.512, 18.979], [10.243, 0.287, 19.325], [0.497, 1.607, 21.575], [2.249, 9.682, 17.889], [7.988, 4.386, 16.926], [9.245, 3.019, 22.056], [3.974, 8.936, 18.924], [3.994, 1.608, 21.575], [5.75, 8.271, 22.048], [6.357, 5.384, 18.992], [3.999, 0.354, 23.157], [4.002, 9.387, 21.763], [9.535, 3.276, 19.885], [4.645, 7.168, 15.948], [0.497, 4.134, 21.765], [3.362, 0.934, 13.263], [2.133, 0.85, 12.705], [3.298, 5.53, 15.913], [10.362, 6.702, 12.783], [3.728, 4.201, 16.17], [0.336, 9.474, 13.156], [4.48, 3.56, 15.297], [1.464, 9.907, 16.799], [0.117, 9.58, 17.059], [4.616, 0.337, 15.783], [1.531, 10.122, 12.99], [7.958, 1.719, 17.94], [5.815, 8.57, 17.013], [9.772, 9.696, 12.342], [7.196, 8.671, 17.06], [3.409, 10.21, 14.673], [0.434, 1.983, 19.441], [6.056, 5.916, 15.474], [10.171, 7.301, 14.009], [7.724, 9.914, 16.839], [0.414, 4.191, 12.461]]}, "structure_after_r2SCAN": {"cell_angstrom": [10.5, 10.5, 29.0], "elements": "O O O Si O Si O Si O O O Si Si O Si O Si O O Si O O O Si Si O O O Si Si O Si O Si O Si O Si O Si O O Si O Si O O O O Si O O O O O O O O O O Si O Si O Si O O O O O Si O O O O O Hf O Hf Hf Hf Hf O O O O Hf O O Hf O O Hf O O Hf O O Hf O O O Hf O O O O Hf O Hf Hf O O O Hf O Hf O Hf O Hf O O Hf O O O O O O O O O O Hf Hf O Hf O Hf O O Hf O O B O O B B O B O O O O O O B Ti Ti O B O O", "tags": "000101100101110000010110110111000110101010011011010010101100001101010001111121112211212122222212221121112121221222111212111222212112112122122112111111111111111111111", "positions_angstrom": [[5.747, 2.725, 7.762], [1.735, 3.892, 5.793], [0.318, 4.396, 7.939], [6.271, 3.069, 9.251], [6.294, 5.914, 7.622], [4.841, 3.93, 11.685], [1.559, 3.871, 10.133], [0.259, 4.372, 6.312], [9.318, 0.576, 5.531], [8.265, 5.56, 12.24], [5.131, 6.697, 5.526], [9.676, 9.698, 10.784], [0.692, 5.014, 9.378], [1.57, 1.964, 11.996], [8.843, 1.992, 6.192], [10.344, 5.91, 5.909], [7.461, 5.685, 8.724], [9.013, 8.357, 6.171], [1.593, 8.544, 7.895], [6.647, 9.084, 11.155], [6.5, 4.325, 5.571], [5.595, 8.906, 9.942], [8.042, 1.682, 12.631], [5.953, 2.95, 6.173], [1.538, 8.015, 9.408], [6.615, 7.781, 12.156], [3.918, 0.04, 8.758], [9.925, 5.37, 10.341], [9.87, 5.462, 11.97], [4.216, 8.949, 9.122], [9.634, 3.344, 5.702], [9.035, 6.769, 6.373], [1.346, 0.962, 8.564], [1.734, 3.557, 11.714], [5.623, 2.647, 12.331], [6.416, 5.857, 5.992], [0.274, 8.648, 10.188], [2.049, 9.017, 6.413], [6.811, 1.828, 10.16], [10.226, 0.905, 8.594], [7.049, 6.409, 10.084], [4.352, 7.884, 7.865], [3.193, 3.701, 6.521], [1.509, 6.404, 9.3], [6.898, 6.236, 11.69], [0.735, 9.336, 5.555], [2.966, 8.454, 10.057], [5.638, 5.293, 12.122], [9.304, 1.963, 7.76], [6.668, 1.528, 11.767], [8.743, 6.346, 7.946], [9.842, 10.011, 7.868], [4.907, 0.781, 18.433], [4.4, 3.028, 5.608], [8.157, 9.196, 10.569], [3.531, 5.275, 7.002], [5.04, 3.766, 10.068], [3.266, 4.021, 12.092], [7.236, 1.981, 5.856], [2.794, 10.474, 6.52], [9.833, 9.723, 6.268], [7.792, 6.409, 5.418], [8.299, 2.235, 14.14], [8.179, 3.845, 14.165], [3.943, 6.858, 6.628], [9.806, 0.688, 10.133], [7.516, 4.09, 9.041], [9.636, 6.929, 14.911], [2.828, 7.73, 5.815], [3.059, 2.506, 7.643], [2.815, 0.906, 7.873], [6.245, 10.461, 11.94], [0.576, 2.415, 17.496], [2.548, 8.8, 19.832], [0.785, 7.243, 18.198], [2.045, 5.246, 19.311], [0.766, 5.93, 23.012], [0.747, 5.281, 16.6], [6.695, 4.192, 15.454], [9.7, 1.124, 16.874], [2.518, 8.594, 21.908], [7.765, 5.93, 23.012], [0.578, 8.587, 14.035], [9.54, 1.584, 14.952], [7.767, 7.183, 21.429], [8.168, 7.863, 17.363], [9.516, 8.594, 21.91], [6.023, 3.114, 17.332], [7.764, 4.459, 21.625], [6.013, 3.343, 21.914], [0.765, 9.709, 21.625], [9.514, 4.782, 23.44], [7.767, 0.678, 23.018], [7.764, 1.932, 21.437], [3.813, 7.566, 17.601], [0.766, 0.677, 23.019], [6.02, 10.031, 23.44], [2.516, 4.78, 23.442], [4.417, 2.717, 18.825], [2.514, 2.68, 19.633], [7.768, 9.711, 21.621], [5.974, 8.548, 19.664], [7.711, 3.921, 18.693], [6.99, 1.944, 15.113], [6.011, 1.975, 23.391], [4.16, 8.656, 14.496], [2.514, 7.223, 23.38], [0.342, 5.911, 19.823], [6.016, 7.225, 23.382], [4.264, 5.93, 23.01], [6.358, 1.118, 16.827], [4.262, 4.457, 21.622], [9.514, 10.029, 23.443], [9.517, 1.973, 23.391], [9.538, 6.179, 16.712], [9.566, 8.325, 19.814], [7.56, 7.265, 19.312], [2.513, 1.97, 23.393], [0.729, 9.227, 18.958], [6.013, 4.784, 23.436], [2.363, 5.941, 17.487], [6.027, 3.277, 19.806], [2.069, 10.655, 15.458], [2.514, 3.34, 21.917], [0.765, 7.182, 21.427], [4.266, 7.183, 21.427], [2.518, 10.028, 23.438], [3.568, 4.094, 17.32], [9.518, 7.223, 23.384], [9.099, 5.805, 18.855], [10.506, 0.592, 19.169], [0.765, 1.93, 21.435], [2.508, 9.946, 17.709], [8.214, 4.641, 16.8], [9.514, 3.342, 21.916], [4.23, 9.2, 18.751], [4.263, 1.931, 21.435], [6.018, 8.594, 21.908], [6.615, 5.672, 18.876], [4.268, 0.677, 23.018], [4.27, 9.71, 21.624], [9.773, 3.558, 19.747], [4.89, 7.411, 15.794], [0.766, 4.457, 21.625], [3.525, 1.125, 13.112], [2.28, 0.974, 12.602], [3.528, 5.792, 15.737], [10.446, 6.821, 12.645], [3.958, 4.465, 16.013], [0.596, 9.551, 13.07], [4.716, 3.81, 15.152], [1.702, 10.157, 16.632], [0.356, 9.846, 16.926], [4.818, 0.581, 15.681], [1.776, 10.197, 12.828], [8.186, 1.998, 17.827], [6.032, 8.838, 16.878], [9.956, 9.802, 12.369], [7.414, 8.94, 16.947], [3.661, 10.43, 14.534], [0.693, 2.298, 19.283], [6.3, 6.152, 15.359], [10.349, 7.426, 13.873], [7.944, 10.188, 16.767], [0.46, 4.308, 12.454]]}, "run_times": ["melt and quench of 2 cells with the learned potential PET-MAD, 64 runs (165 atoms): 2,406 to 5,073 s each on 4 vCPUs (AMD EPYC, Intel Xeon).", "r²SCAN relaxation, 128 runs (165 atoms): 118 to 1,093 s each on 16 vCPUs (AMD EPYC, Intel Xeon).", "HSE06 single point, 4 runs (165 atoms): 463 to 652 s each on 16 vCPUs (AMD EPYC, Intel Xeon)."]}